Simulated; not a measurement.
{"formula": "ZnSb2F12", "space_group": "P-1", "property": "Seebeck coefficient against doping and temperature", "of": {"carriers": "holes"}, "method": {"name": "Boltzmann equation at a constant relaxation time, on r²SCAN's bands with spin–orbit coupling and without rVV10", "program": "The DFT code and BoltzTraP2 26.3.1", "known_error": "In our only tests with gaps over 1 eV in r²SCAN, on three oxides and TiCoSb, whose gaps reach 2.2 eV, it fell short of all 14 measured coefficients, typically by a third. Our checks add no k-points between the lines that a note describes, so a value can occasionally be off by several times what they show, above all where many bands cross near an edge, as in a supercell."}, "notes": ["Each mass is that of one parabolic band with as many holes and the same conductivity or Seebeck coefficient.", "The values without an axis are for grains of all orientations side by side. In so low a symmetry the axes are the conductivity's principal ones, which are found anew at each doping and temperature.", "While one sign of carrier conducts, the coefficient depends on how the relaxation time changes with energy, and not on its length. The second set of values has scattering in proportion to the density of states, which in doped crystals missed measurements by more, nearly always falling short, and sometimes had the wrong sign.", "Doping only moves the Fermi level in the static crystal's bands, which is crude at 10²¹ per cm³. Phonon drag and polarons are left out, and whether the crystal can be so doped or so heated isn't calculated.", "The remaining notes are on the crystal's structure and ground state.", "The gap of a halide in r²SCAN+rVV10 is typically 25 to 35% too narrow, by our tests."], "caution": "Some of these results are doubtful; see the notes after them.", "values": {"net_doping_per_cm3": [1e+18, 1e+19, 1e+20, 1e+21], "seebeck_coefficient_microvolt_per_K": {"300 K": [808, 610, 412, 215], "600 K": [877, 679, 480, 283], "900 K": [918, 719, 521, 323]}, "seebeck_coefficient_with_scattering_by_density_of_states_microvolt_per_K": {"300 K": [761, 562, 365, 173], "600 K": [845, 646, 448, 251], "900 K": [893, 695, 496, 299]}, "seebeck_coefficient_by_axis_microvolt_per_K": {"best conducting": {"300 K": [794, 595, 397, 200], "600 K": [864, 666, 467, 271], "900 K": [912, 714, 516, 319]}, "second": {"300 K": [828, 629, 431, 231], "600 K": [881, 683, 484, 285], "900 K": [908, 710, 511, 312]}, "third": {"300 K": [815, 616, 418, 224], "600 K": [906, 708, 509, 313], "900 K": [951, 752, 554, 357]}}, "conductivity_over_relaxation_time_1e18_per_ohm_m_s": {"300 K": [0.0024, 0.024, 0.24, 2.2], "600 K": [0.0013, 0.013, 0.13, 1.2], "900 K": [0.00087, 0.0087, 0.086, 0.84]}, "conductivity_over_relaxation_time_by_axis_1e18_per_ohm_m_s": {"best conducting": {"300 K": [0.0037, 0.037, 0.37, 3.3], "600 K": [0.0018, 0.018, 0.17, 1.7], "900 K": [0.0011, 0.011, 0.11, 1.1]}, "second": {"300 K": [0.0026, 0.026, 0.26, 2.4], "600 K": [0.0015, 0.015, 0.15, 1.4], "900 K": [0.001, 0.0099, 0.099, 0.96]}, "third": {"300 K": [0.00097, 0.0097, 0.096, 0.88], "600 K": [0.00059, 0.0059, 0.059, 0.57], "900 K": [0.00047, 0.0046, 0.046, 0.46]}}, "fermi_level_below_the_valence_band_top_eV": {"300 K": [-0.19, -0.13, -0.07, -0.01], "600 K": [-0.44, -0.32, -0.2, -0.08], "900 K": [-0.71, -0.53, -0.35, -0.17]}, "conductivity_mass_in_electron_masses": {"300 K": [12, 12, 12, 13], "600 K": [22, 22, 22, 23], "900 K": [33, 33, 33, 34]}, "seebeck_mass_in_electron_masses": {"300 K": [11, 11, 11, 11], "600 K": [9.8, 9.8, 9.7, 9.6], "900 K": [8.9, 8.9, 8.9, 8.8]}, "highest_power_factor_over_relaxation_time_1e10_W_per_m_K2_s": {"300 K": 10, "600 K": 9.7, "900 K": 8.7}, "doping_at_that_power_factor_per_cm3": {"300 K": 1e+21, "600 K": 1e+21, "900 K": 1e+21}, "seebeck_coefficient_at_that_power_factor_microvolt_per_K": {"300 K": 215, "600 K": 283, "900 K": 323}, "gap_of_these_bands_eV": 5.06}, "structure": {"cell": {"a": 4.925, "b": 5.368, "c": 8.499, "alpha": 74.48, "beta": 89.79, "gamma": 62.98}, "sites": [["Zn", "1a", 0, 0, 0], ["Sb", "2i", 0.2621, 0.5117, 0.7331], ["F", "2i", -0.0002, 0.7324, 0.8714], ["F", "2i", 0.036, 0.2588, 0.4489], ["F", "2i", 0.068, 0.2632, 0.8011], ["F", "2i", 0.4539, 0.7454, 0.7134], ["F", "2i", 0.4595, 0.7435, 0.061], ["F", "2i", 0.4606, 0.7447, 0.3698]], "relaxed_in": "r²SCAN+rVV10", "starting_structure": "a guess, made by putting other elements into another crystal's structure, and relaxing or resizing it with learned potentials"}, "ground_state": {"method": "r²SCAN+rVV10", "program": "dft", "energy_above_hull_meV_per_atom": 0, "magnetic_order": "none"}, "notes_on_the_results": {"notes": ["The holes are so heavy that they may hop rather than move in bands, which the calculation assumes.", "The bands have a gap of 5.06 eV, against a gap of 5.06 eV without spin–orbit coupling.", "Within 0.3 eV of their top, the valence bands have maxima at the zone-boundary point k = (0, 0, 0.5) (one valley), at the zone-boundary point k = (0.5, 0.5, 0.5) (one valley, 0.02 eV lower), at a point near k = (0.39, −0.1, 0.17) (2 valleys, 0.07 eV lower), at the zone-boundary point k = (0, 0, 0.5) (one valley, 0.12 eV lower) and further off at other points. Here k is in the reciprocal axes of the conventional cell. Valleys with a barrier of under 15 meV between them count as one. Where two bands cross, the interpolation can make the crossing look like a valley.", "The sums count the calculated bands' states within 1.2 eV of the band edges, with BoltzTraP2's limit on the Fermi function's argument (fd._FD_XMAX) set to 60. For the second set, our script finds the mean squared velocity at each energy in bins of 0.005 meV, on up to eight randomly shifted k-meshes.", "BoltzTraP2 interpolated the bands from 738 k-points that symmetry leaves distinct, and misses further points near the edges by about 1 meV. The crystal's lattice planes lie up to 8.1 Å apart, so each k-point near a band edge was put on a line of 16 across the zone, at right angles to those planes. As a check, the sums were repeated with lines of half as many, and with a Fourier series that is smoother from one line to the next, each time with other random shifts. That changes the given tables of Seebeck coefficients and conductivities by 5% or less, with a coefficient's size taken as at least 86 μV/K and at most 500.", "The highest power factor is sought among the dopings of 10¹⁷ to 10²¹ per cm³ that give the coefficient the carriers' own sign, and leave the Fermi level within 0.5 eV of the gap. At 300, 600 and 900 K it is still rising at one of those limits."]}, "run_times": {"this_property": ["r²SCAN single point (15 atoms, 60 k-points): 10 s on 4 vCPUs (AMD EPYC).", "r²SCAN single point (15 atoms, 224 k-points): 10 s on 16 vCPUs (AMD EPYC).", "r²SCAN single point with band energies, 2 runs (15 atoms, 60 k-points): 9 s (bands at 44 k-points) and 13 s (bands at 192 k-points) on 16 vCPUs (AMD EPYC).", "r²SCAN+SOC single point with band energies, 3 runs (15 atoms, 60 k-points): from 18 s (bands at 7 k-points) to 43 s (bands at 126 k-points) on 16 vCPUs (Intel Xeon), summing to 96 s.", "r²SCAN+SOC single point with band energies, 3 runs (15 atoms, 60 k-points, bands at 179 k-points): 57 s to 2.1 min each on 16 vCPUs (Intel Xeon), summing to 4.7 min.", "BoltzTraP2, band interpolation and Boltzmann transport, 3 runs (15 atoms, 20 bands): from 44 s (398 irreducible k-points) to 48 s (738 irreducible k-points) on 4 vCPUs (AMD EPYC), summing to 2.3 min.", "BoltzTraP2, band interpolation and search for valleys (15 atoms, 20 bands, 207 irreducible k-points): 4 s on 4 vCPUs (AMD EPYC).", "Together these used 2.0 vCPU-hours."]}}